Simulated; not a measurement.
{"formula": "Hf2TiAuN", "space_group": "P4/mmm", "property": "electric field gradients and quadrupole couplings", "method": {"name": "r²SCAN", "program": "dft", "known_error": "These runs use the DFT code's usual PAW data, as the ground state did."}, "notes": ["The gradients are for atoms at rest. Vzz is the tensor's principal value of largest size. A coupling is the size of eQVzz/h, for the isotope's tabulated quadrupole moment Q (Stone, IAEA, INDC(NDS)-0833, 2021).", "Spin–orbit coupling is left out, which can move the gradients at and beside Hf and Au. In our tests it moved some heavy elements' by next to nothing, and Bi's in Bi₂Se₃ by over half.", "The gradients are those of the magnetic state, whose order, uneven filling of the orbitals or slight distortion can give a site a gradient or an asymmetry that the structure's symmetry forbids. Where it makes a site's atoms differ, the largest is given. An NQR line leaves out the hyperfine field of that order, which would split it.", "The remaining notes are on the crystal's structure and ground state.", "r²SCAN can give a metal moments that are too large, or that the real one lacks, and can choose the wrong order."], "caution": "Some of these results are doubtful; see the notes after them.", "values": {"sites": {"Hf": {"Vzz_1e21_V_per_m2": -26.3, "asymmetry": 0.09, "isotope": "177Hf", "quadrupole_coupling_size_MHz": 2145, "highest_NQR_line_MHz": 459}, "Ti": {"Vzz_1e21_V_per_m2": -8.08, "asymmetry": 0.01, "isotope": "49Ti", "quadrupole_coupling_size_MHz": 48.3, "highest_NQR_line_MHz": 10.3}, "Au": {"Vzz_1e21_V_per_m2": -6.98, "asymmetry": 0.14, "Vzz_axis": "along c", "isotope": "197Au", "quadrupole_coupling_size_MHz": 92.3, "highest_NQR_line_MHz": 46.3}, "N": {"Vzz_1e21_V_per_m2": -0.97, "asymmetry": 0.05, "isotope": "14N", "quadrupole_coupling_size_MHz": 0.481, "highest_NQR_line_MHz": 0.367}}}, "structure": {"cell": {"a": 4.413, "c": 4.091}, "sites": [["Hf", "2e", 0, 0.5, 0.5], ["Ti", "1a", 0, 0, 0], ["Au", "1c", 0.5, 0.5, 0], ["N", "1b", 0, 0, 0.5]], "relaxed_in": "r²SCAN", "starting_structure": "a calculated one from the Alexandria database"}, "ground_state": {"method": "r²SCAN", "program": "dft", "energy_above_hull_meV_per_atom": 42, "magnetic_order": "antiferromagnetic"}, "notes_on_the_results": {"notes": ["By Löwdin's projections in the DFT code, Au's d orbitals hold 9.46 electrons, and dxy + dx²−y² − (dxz + dyz)/2 − dz² is +0.02, with z along the axis of Vzz. These counts move charge from anions to cations, so they compare only between sites with like neighbours, and to about 0.03 electron. A positive imbalance makes Vzz more positive, but uneven p orbitals, which aren't counted, often outweigh it.", "The gradient at Au is less sure than the known error says. Those of linear gold(I) were 11 to 38% too small, and those of square-planar gold(III) up to 1.9 mm/s off, most of all where the measured one is near zero.", "At Hf, Ti and N, a coarser mesh of k-points may change the gradient by up to a quarter, or by 0.04 × 10²¹ V/m² where it is small."]}, "run_times": {"this_property": ["r²SCAN single point with electric field gradients (10 atoms, 2,520 k-points, spin-polarised): 1.7 min on 16 vCPUs (Intel Xeon).", "r²SCAN single point with electric field gradients on a coarser k-mesh as a check (10 atoms, 1,100 k-points, spin-polarised): 65 s on 16 vCPUs (Intel Xeon).", "r²SCAN single point (10 atoms, 512 k-points, spin-polarised): 32 s on 16 vCPUs (AMD EPYC).", "Together these used 53 vCPU-minutes."]}}